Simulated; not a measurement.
{"formula": "Ba2LaSbO6", "space_group": "R-3", "property": "point defect", "of": {"defect": "Mg on La's site"}, "method": {"name": "HSE06 supercell at one k-point, with the atoms held where r²SCAN left them after a search in PBEsol, and corrected for its size", "program": "VASP 6.6.1, with our DFT code for the band gap and the permittivities, and pydefect 0.10.1 for the correction", "known_error": "Only two deep acceptors' levels were checked, which were 0.06 and 0.13 eV deeper than measured; it binds localised holes less deeply than our study in r²SCAN, by up to 2 eV in the widest gaps."}, "notes": ["Charges from +3 to −1 were calculated, in a supercell of 60 atoms whose images lie 10.5 Å apart. There, at one mean-value k-point, away from Γ, VASP relaxed 15 defect structures with PBEsol, and then, with r²SCAN, the best at each charge that the defect held. A relaxation stops, often at its first step in the second functional, once it is predicted to gain under 4 meV more in the first or 8 meV in the second, and that gain is counted. One that runs out of steps may have up to 50 meV left. The size correction (after Kumagai and Oba) uses a static permittivity of 20 to 27 by axis.", "This Mg has no valence electron left to give once the defect's charge is −1, so at +1 the further holes are on the host's atoms. Only the nearest neighbours are listed, so longer bonds may be left out.", "The remaining notes are on the crystal's structure and ground state.", "The gap in r²SCAN is typically 20 to 30% too narrow, by our tests."], "caution": "Some of these results are doubtful; see the notes after them.", "values": {"host_band_gap_eV": 5.85, "stable_charges": null, "transition_levels": [{"charges": "+2/+1", "above_valence_band_eV": null, "below_conduction_band_eV": null}, {"charges": "+1/-1", "above_valence_band_eV": null, "below_conduction_band_eV": null}]}, "structure": {"cell": {"a": 6.14, "c": 14.852}, "sites": [["Ba", "6c", 0, 0, 0.2517], ["La", "3a", 0, 0, 0], ["Sb", "3b", 0, 0, 0.5], ["O", "18f", 0.031, 0.4669, 0.2441]], "relaxed_in": "r²SCAN", "starting_structure": "a calculated one from the Materials Project"}, "ground_state": {"method": "r²SCAN", "program": "our DFT code", "energy_above_hull_meV_per_atom": 0, "magnetic_order": "none"}, "notes_on_the_results": {"notes": ["VASP then ran HSE06 on five of the defect's structures and on the perfect cell, with the atoms held. Those are the states that were stable in r²SCAN or might become so, and the hybrid hasn't tested any other charge. The valence-band top is the perfect cell's highest level, moved by r²SCAN's step from its k-point to the true top, and the gap of 5.9 eV is HSE06's by our DFT code. These values leave out spin–orbit coupling, which hardly changes the ground state's gap.", "The study in r²SCAN has these doubts. The closed shell at a charge of +1 came out unstable beside a stable open one, from whose structure it wasn't started. So a lower form or spin of it may have been missed, and its energy and levels aren't settled. By this method a hole also traps itself in the perfect crystal, by 0.60 eV, so no more than the rest of its depth binds it to the defect. The hybrid ran only on its structures, so a level beside a charge of +1 isn't settled here either.", "As the Fermi level rises through the gap, the defect's charge seems to go from +2 to +1, then −1. (+2/+1) isn't settled, and came out 0.36 eV above the valence-band top and 5.49 eV below the conduction-band bottom. (+1/−1) isn't settled, and came out 0.76 eV above the valence-band top and 5.10 eV below the conduction-band bottom. It takes more than one electron at once, but there the charge 0 lies 0.00 eV higher, so near that a negative U isn't shown.", "Counting from the valence-band top, the study from r²SCAN's energies, in the same gap, has (+2/0) unsettled at 0.58 eV; (0/−1) at 1.06 eV. That study's energy at a charge of 0 isn't plain r²SCAN's, whose self-interaction tends to spread a carrier. The trapped hole's energy is taken from its orbital, as calculated in the same structure without that carrier. Not all of that study's levels are settled.", "At a charge of −1, it has 6 O at 2.21 to 2.25 Å, where La had 6 O at 2.37 Å. At a charge of +1, it has 5 O at 2.03 to 2.28 Å, where La had 6 O at 2.37 Å (of which 1 O is now 2.80 Å away), and lies 0.3 Å off the site, and 2 O atoms have moved 0.7 to 0.8 Å off their sites, and two O have formed a bond of 1.55 Å. At a charge of +2, with one unpaired electron and 49% of the atoms' spin on two O, it has 5 O at 2.04 to 2.23 Å, where La had 6 O at 2.37 Å (of which 1 O is now 2.83 Å away), and lies 0.3 Å off the site, and 2 O atoms have moved 0.7 to 0.8 Å off their sites, and two O have formed a bond of 1.54 Å.", "At a charge of +2, HSE06 leaves a force of 0.9 eV/Å, net of any in the perfect cell, on an atom, so that state might gain up to some tenths of an eV by relaxing. With self-interaction taken out, the study in r²SCAN traps a hole 1.06 eV from the valence-band top, at a charge of 0. Methods can differ by half an eV or more on such a carrier, even on one structure.", "Much of the conduction-band bottom lies on La, whose 4f levels r²SCAN misplaces, so the defect's levels are less sure than usual.", "HSE06 often makes so wide a gap too narrow, by a few tenths of an eV or, in the widest, by over 2 eV, so levels may lie further from one edge or both than is given, and one just inside the true gap may be missed."]}, "run_times": {"this_property": ["Our DFT code, r²SCAN single point (10 atoms, 4×4×4 k-mesh): 7 s on 4 vCPUs (AMD EPYC).", "Our DFT code, HSE06 single point with band energies (10 atoms, 3×3×3 k-mesh, bands at 1 k-point): 16 s on 16 vCPUs (AMD EPYC).", "Our DFT code, r²SCAN single point with band energies (10 atoms, 5×5×5 k-mesh, bands at 4 k-points): 10 s on 4 vCPUs (AMD EPYC).", "Our DFT code, r²SCAN DFPT Γ-point phonons, permittivity and Born charges with their ground state (10 atoms, 4×4×4 k-mesh, further k-points of its own for the field's response): 22 s on 16 vCPUs (AMD EPYC).", "pydefect, finite-size charge corrections, 23 runs: 2 to 3 s each on 4 vCPUs (AMD EPYC), summing to 53 s.", "Its runs, timed or not, include those on the perfect crystal, and the semilocal search for the defect's structures."]}}